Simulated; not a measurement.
{"series": "Loss of Et from MH2Et2 as a radical, in the gas", "what_changes": "the central atom, M", "about": "These values are gathered from the members' own records, and the series may have further members that aren't given here. A pair of members is compared in the methods that have both. The methods disagree on it if two put it in opposite orders, each by more than any stated margin, and it's otherwise too close to tell if one is within that margin. Signs are counted likewise. A percentage is null where the mean size is within the margin. Agreement between methods doesn't show that they're right.", "quantities": [{"quantity": "the reaction's enthalpy at 298 K, in kJ/mol", "methods_and_checks": ["Single points, in Gaussian bases, on PBE0-D3(BJ) structures, with shared vibrational and spin–orbit terms. CCSD(T) is in a triple-zeta basis, with MP2's correction to quadruple zeta. A member may never have been made. The check that follows covers only the members that are marked as within it. On 36 measured main-group bond enthalpies (nearly all to H, halogens or alkyls, and none of them to Ga or In), ωB97M-V is off by a mean of 10 kJ/mol (3.1%), and passes the marks that were set beforehand."], "members": [{"member": "SiH2Et2", "note": "It's within the check.", "ωB97M-V": 364.5, "PBE0-D3(BJ)": 342.3, "r²SCAN-D4": 325.0, "ωB97M(2)": 365.0, "CCSD(T)": 357.5}, {"member": "GeH2Et2", "note": "It's within the check.", "ωB97M-V": 312.0, "PBE0-D3(BJ)": 302.7, "r²SCAN-D4": 285.6, "ωB97M(2)": 321.1, "CCSD(T)": 318.4}, {"member": "SnH2Et2", "note": "It's within the check.", "ωB97M-V": 269.6, "PBE0-D3(BJ)": 259.1, "r²SCAN-D4": 240.5, "ωB97M(2)": 276.4, "CCSD(T)": 273.9}], "agreement": {"margin": 4.0, "all methods": {"on_each_member's_sign": {"agree": 3, "disagree": 0}, "on_each_pair's_order": {"agree": 3, "disagree": 0}}, "PBE0-D3(BJ) against ωB97M-V": {"on_each_member's_sign": {"agree": 3, "disagree": 0}, "on_each_pair's_order": {"agree": 3, "disagree": 0}, "mean_difference": -14.0, "mean_absolute_difference_as_percent_of_the_mean_size": 4.4, "mean_absolute_difference_in_changes_between_members_as_percent_of_their_mean_size": 13.6}, "r²SCAN-D4 against ωB97M-V": {"on_each_member's_sign": {"agree": 3, "disagree": 0}, "on_each_pair's_order": {"agree": 3, "disagree": 0}, "mean_difference": -31.7, "mean_absolute_difference_as_percent_of_the_mean_size": 10.0, "mean_absolute_difference_in_changes_between_members_as_percent_of_their_mean_size": 13.8}, "ωB97M(2) against ωB97M-V": {"on_each_member's_sign": {"agree": 3, "disagree": 0}, "on_each_pair's_order": {"agree": 3, "disagree": 0}, "mean_difference": 5.47, "mean_absolute_difference_as_percent_of_the_mean_size": 1.7, "mean_absolute_difference_in_changes_between_members_as_percent_of_their_mean_size": 9.1}, "CCSD(T) against ωB97M-V": {"on_each_member's_sign": {"agree": 3, "disagree": 0}, "on_each_pair's_order": {"agree": 3, "disagree": 0}, "mean_difference": 1.23, "mean_absolute_difference_as_percent_of_the_mean_size": 1.9, "mean_absolute_difference_in_changes_between_members_as_percent_of_their_mean_size": 14.1}}}, {"quantity": "the length of the bond that breaks, in Å", "methods_and_checks": ["Relaxed in PBE0-D3(BJ), in the DFT code. On 33 measured gas-phase bond lengths, PBE0-D3(BJ) is off by a mean of 0.009 Å (0.5%), and passes the marks that were set beforehand."], "members": [{"member": "SiH2Et2", "PBE0-D3(BJ)": 1.879}, {"member": "GeH2Et2", "PBE0-D3(BJ)": 1.957}, {"member": "SnH2Et2", "PBE0-D3(BJ)": 2.156}]}]}